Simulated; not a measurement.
{"formula": "C10H11BrO2", "space_group": "P2_1", "property": "relaxed structure and formation energy", "method": {"name": "r²SCAN+rVV10", "program": "dft", "known_error": "On molecular and organic crystals with hydrogen in our tests, none with a Hubbard U, it put 14 formation energies 0.1 eV per atom below their measured enthalpies, and made volumes 5% too small, on average. Its competing phases and elements may have used any of our builds. Put on one zero, their energies agreed within 0.13 meV per atom in nine of ten, but about one magnetic run in fifty ended in another state."}, "notes": ["The hull is built from a list of measured and predicted phases of these elements, in the same method. Most of those were relaxed by a learned potential and then loosely by DFT, which in a few left the potential's cell as it was.", "The formation energy leaves out zero-point energy, which matters with so much hydrogen.", "The cohesive energy is relative to free atoms, and not to free molecules.", "An organic compound can lie far above the hull and still keep, since its bonds change only over high barriers.", "The groups are judged by their atoms' distances, and leave out bonds to metals.", "A label such as C1 counts that element's sites, in the structure's order.", "The formation energy is relative to graphite, H₂ molecules, O₂ molecules and solid Br₂.", "Our list of phases has no other structure of this formula, so none was compared.", "In a crystal of molecules, the gap in r²SCAN+rVV10 was typically 35 to 45% narrower than by G₀W₀ in our tests."], "values": {"formation_energy_eV_per_atom": -0.159, "energy_above_hull_meV_per_atom": 231, "cohesive_energy_eV_per_atom": 4.74, "band_gap_eV": 3.24, "gap_is_direct": false, "least_direct_gap_eV": 3.35, "density_g_per_cm3": 1.79, "volume_Å3_per_atom": 9.41, "magnetic_order": "none", "covalent_groups_of_non_metals_per_formula_unit": {"C10H11BrO2": 1}, "dimensions_of_bonding": 0, "is_polar": true, "nearest_neighbours_Å": {"C–H": 1.09, "C–O": 1.22, "C–C": 1.34, "C–Br": 1.88}, "neighbours": {"C1": "1 H at 1.09 Å, 1 O at 1.47 Å and 2 C at 1.51 and 1.52 Å", "C2, C4 and C6": "2 H at 1.09 to 1.10 Å (105 to 107° apart) and 2 C at 1.50 to 1.52 Å (C–C–C 113 to 118°)", "C3": "2 O at 1.22 and 1.34 Å (117° apart) and 1 C at 1.48 Å", "C5 and C9": "1 H at 1.09 Å and 2 C (1 at 1.34 and 1 at 1.50 to 1.51 Å) (C–C–C 129°)", "C7": "3 C (1 at 1.34, 1 at 1.48 and 1 at 1.52 Å)", "C8": "1 H at 1.09 Å and 3 C (1 at 1.51 and 2 at 1.52 Å)", "C10": "1 H at 1.09 Å, 1 C at 1.34 Å and 1 Br at 1.88 Å (C–C–Br 128°)", "H1, H2, H3, H4, H5, H6, H7, H8, H9, H10 and H11": "1 C at 1.09 to 1.10 Å", "O1": "1 C at 1.22 Å", "O2": "2 C at 1.34 and 1.47 Å (125° apart)", "Br": "1 C at 1.88 Å"}, "lowest_mixture_of_other_formulas": [{"formula": "C", "share_of_atoms": 0.354}, {"formula": "CH4", "space_group": "I-43m", "share_of_atoms": 0.312, "formation_energy_eV_per_atom": -0.258, "structure_is_from": "the Materials Project"}, {"formula": "(H3O)Br·2H2O", "space_group": "Cc", "share_of_atoms": 0.229, "formation_energy_eV_per_atom": -0.978, "structure_is_from": "the Materials Project"}, {"formula": "(H3O)Br", "space_group": "R3m", "share_of_atoms": 0.104, "formation_energy_eV_per_atom": -0.827, "structure_is_from": "the Materials Project"}], "energy_above_that_mixture_meV_per_atom": 231}, "measured": ["Measured at 100 K: a = 6.300 Å, b = 8.992 Å, c = 8.350 Å and β = 94.47° (Ginotra et al., Organic letters, 2012; COD 1503538). The relaxed volume is 4.2% smaller. In the measured cell, the relaxed fractional coordinates put every atom but H within 0.13 Å of its measured place, and every H within 0.21 Å. A measured place of H is often rough, above all where it was found with X-rays, which hardly see H and put it too near the atom that it is bonded to.", "Measured: volume 9.82 Å³/atom (100 K, diffraction).", "Measured: volume 10.04 Å³/atom (100 K, diffraction)."], "structure": {"cell": {"a": 6.251, "b": 8.828, "c": 8.195, "beta": 93.06}, "sites": [["C", "2a", -0.0014, 0, 0.2687], ["C", "2a", 0.0224, 0.7838, 0.8061], ["C", "2a", 0.0559, 0.1006, 0.5519], ["C", "2a", 0.0827, 0.6211, 0.8508], ["C", "2a", 0.2113, 0.3228, 0.2083], ["C", "2a", 0.2356, 0.9675, 0.2727], ["C", "2a", 0.2894, 0.1084, 0.5306], ["C", "2a", 0.3695, 0.0898, 0.3598], ["C", "2a", 0.3736, 0.2427, 0.2768], ["C", "2a", 0.4363, 0.1278, 0.6536], ["H", "2a", 0.0254, 0.5934, 0.9711], ["H", "2a", 0.0875, 0.3948, 0.7588], ["H", "2a", 0.0931, 0.8133, 0.6902], ["H", "2a", 0.1021, 0.8589, 0.8964], ["H", "2a", 0.2574, 0.6135, 0.8625], ["H", "2a", 0.2508, 0.4342, 0.1623], ["H", "2a", 0.2646, 0.8602, 0.3365], ["H", "2a", 0.2839, 0.9521, 0.1476], ["H", "2a", 0.3936, 0.6229, 0.3669], ["H", "2a", 0.4653, 0.5495, 0.6263], ["H", "2a", 0.4698, 0.7968, 0.7174], ["O", "2a", 0.0289, 0.6402, 0.3248], ["O", "2a", 0.0713, 0.5405, 0.5687], ["Br", "2a", 0.3915, 0.166, 0.8751]], "relaxed_in": "r²SCAN+rVV10", "before_relaxation": {"source": "a measured one from the Crystallography Open Database", "space_group": "P2_1", "cell": {"a": 6.3, "b": 8.992, "c": 8.35, "beta": 94.47}, "sites": [["C", "2a", 0.0032, 0, 0.2662], ["C", "2a", 0.0247, 0.78, 0.8066], ["C", "2a", 0.0556, 0.101, 0.5447], ["C", "2a", 0.0816, 0.6194, 0.8527], ["C", "2a", 0.2104, 0.319, 0.2082], ["C", "2a", 0.2401, 0.9704, 0.2734], ["C", "2a", 0.2901, 0.1093, 0.5289], ["C", "2a", 0.3688, 0.0923, 0.3618], ["C", "2a", 0.3698, 0.2406, 0.2791], ["C", "2a", 0.4335, 0.1273, 0.6515], ["H", "2a", 0.0268, 0.5982, 0.9583], ["H", "2a", 0.0694, 0.4049, 0.7675], ["H", "2a", 0.0834, 0.8019, 0.7026], ["H", "2a", 0.0973, 0.8466, 0.8879], ["H", "2a", 0.2387, 0.6108, 0.8661], ["H", "2a", 0.248, 0.4104, 0.161], ["H", "2a", 0.2706, 0.8743, 0.3283], ["H", "2a", 0.2849, 0.962, 0.1627], ["H", "2a", 0.4218, 0.6229, 0.3729], ["H", "2a", 0.4802, 0.5573, 0.6239], ["H", "2a", 0.4939, 0.7855, 0.7227], ["O", "2a", 0.0293, 0.6432, 0.339], ["O", "2a", 0.0694, 0.5392, 0.5766], ["Br", "2a", 0.3861, 0.1608, 0.8698]]}}, "notes_on_the_results": {"notes": ["DFT reaches this structure both by itself and after a learned potential has taken the relaxation's first steps. No distortion of lower symmetry was looked for, except any that an order of spins or orbitals brings, so the crystal may be unstable against one.", "The strongest bonds, judged by their lengths, form separate C₁₀H₁₁O₂Br groups, and the shortest contact between those is H–H at 2.25 Å. Between atoms other than H it is C–O at 3.19 Å.", "No moments survive from a start with parallel spins.", "The band gap is indirect, from the zone-boundary point k = (0.5, 0, 0) to Γ. The least direct gap lies at the zone-boundary point k = (0.5, 0, 0). Here k is in the reciprocal axes of the conventional cell."]}, "run_times": {"relaxation_and_ground_state": ["The learned potential PET-MAD, first guess at the structure, which DFT may not use (48 atoms): 2.4 min on 4 vCPUs (AMD EPYC).", "r²SCAN+rVV10 single point, 2 runs (48 atoms, 24 k-points, spin-polarised): 10 to 17 s each on 16 vCPUs (AMD EPYC).", "r²SCAN+rVV10 relaxation, 4 runs (48 atoms): from 10 s (24 k-points, 2 steps) to 36 s (24 k-points, 16 steps) on 16 vCPUs (AMD EPYC), summing to 90 s.", "r²SCAN+rVV10 single point with band energies, 3 runs (48 atoms, 24 k-points): from 10 s (bands at 10 k-points) to 22 s (bands at 75 k-points) on 16 vCPUs (AMD EPYC), summing to 44 s.", "Together these used 52 vCPU-minutes."]}}